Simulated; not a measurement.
{"formula": "NiPt", "space_group": "P-1", "property": "magnetic ground state among collinear orders", "method": {"name": "r²SCAN", "program": "dft", "known_error": "On metals of V to Ni other than oxides and halides in our tests, it told rightly whether a magnet has a net moment or is an antiferromagnet in 82 of 96, made strong magnets' net moments 14% too large on average, and gave moments to 13 of 22 that have no magnetic order. Its competing phases and elements may have used any of our builds. Put on one zero, their energies agreed within 0.13 meV per atom in nine of ten, but about one magnetic run in fifty ended in another state."}, "notes": ["The moments are spins alone, and a site's is that within a sphere whose radius is about 0.4 of its atom's shortest bond.", "A label such as Ni1 counts that element's sites, in the structure's order.", "The values with spin–orbit coupling rest on a further run, with no atom moved and the spins started along c. All the others leave it out.", "Moments that are too large can reverse the polarisation's sign, as they do in iron.", "In our tests r²SCAN made most magnetic metals' net moments too large, a few by over half. A weak moment can be several times too large, and even a large one may not be real."], "caution": "Some of these results are doubtful; see the notes after them.", "structure": {"cell": {"a": 4.564, "b": 5.328, "c": 7.037, "alpha": 68.3, "beta": 89.5, "gamma": 89.81}, "sites": [["Ni", "2i", 0.1644, 0.0896, 0.3297], ["Ni", "2i", 0.3331, 0.6626, 0.6675], ["Ni", "2i", 0.4992, 0.2539, 0.0025], ["Pt", "1a", 0, 0, 0], ["Pt", "1c", 0, 0.5, 0], ["Pt", "2i", 0.1753, 0.5822, 0.3307], ["Pt", "2i", 0.3384, 0.145, 0.6597]], "relaxed_in": "r²SCAN", "starting_structure": "a calculated one from the Alexandria database"}, "values": {"magnetic_order": "ferromagnetic", "kind_of_order_is_decided_in_this_method": true, "net_moment_μB_per_formula_unit": 1.25, "magnetisation_T": 0.55, "site_moments_μB": {"Ni1": 0.95, "Ni2": 0.96, "Ni3": 1.02, "Pt1": 0.31, "Pt2": 0.37, "Pt3": 0.34, "Pt4": 0.38}, "spin_polarisation_at_fermi_level_percent": -58, "with_spin_orbit": {"sizes_of_spin_moments_μB": {"Ni": 0.95, "Pt": 0.33}, "net_spin_moment_μB_per_formula_unit": 1.2}, "without_it_on_the_same_k_points": {"sizes_of_spin_moments_μB": {"Ni": 0.99, "Pt": 0.36}, "net_spin_moment_μB_per_formula_unit": 1.27}, "list_of_orders": [{"order": "parallel spins", "energy_meV_per_magnetic_atom": 0}, {"order": "spins opposed in half of the Ni1–Pt4 pairs at 2.58 Å, none of the Ni3–Ni3 pairs at 2.61 Å, none of the Ni1–Ni3 pairs at 2.62 Å, all of the Ni1–Ni1 pairs at 2.67 Å and none of the Ni3–Ni3 pairs at 2.72 Å (0.2 μB on Pt)", "energy_meV_per_magnetic_atom": 45}, {"order": "spins opposed in none of the Ni1–Pt4 pairs at 2.58 Å, none of the Ni3–Ni3 pairs at 2.61 Å, none of the Ni1–Ni3 pairs at 2.62 Å, none of the Ni1–Ni1 pairs at 2.67 Å and all of the Ni3–Ni3 pairs at 2.72 Å (0.2 μB on Pt)", "energy_meV_per_magnetic_atom": 46}]}, "measured": ["Measured on Ni0.5Pt0.5 (alloy, Fm-3m): saturation moment per atom 0.22 μB (average moment per atom).", "Measured on NiPt (disordered, Fm-3m): saturation moment per atom 0.25 μB (disordered, vibrating sample magnetometer)."], "ground_state": {"method": "r²SCAN", "program": "dft", "energy_above_hull_meV_per_atom": 43}, "notes_on_the_results": {"notes": ["By their coarse meshes of k-points, the list's energies can be several meV off.", "The polarisation is averaged over about 0.1 eV, and is negative since it favours the minority spin.", "The crystal lies 43 meV per atom above another structure of this formula, one from the Materials Project in space group P4/mmm.", "This is the lowest state found from 45 collinear starts. The list's distances and energies, per Ni, are from rougher runs with fewer k-points, on the structure relaxed from parallel spins. With the two compared states relaxed and with the full k-points, the best other state lies 43 meV per Ni higher. The list leaves out further states, from +61 up."]}}